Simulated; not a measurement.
{"formula": "Y3Pt2Ge4", "space_group": "C2/m", "property": "optical response and colour of a metal", "method": {"name": "r²SCAN", "program": "dft", "known_error": "In our tests on 21 metals, its reflectance near 633 nm missed the measured one by 4 percentage points in the median, but by 19 to 28 in copper, TiN and AuAl₂, and in an earlier test by 38 in VN."}, "notes": ["The spectrum is that of independent particles, without local fields or spin–orbit coupling. The free electrons' damping isn't calculated, but taken as 0.1 eV. The transitions between bands are smeared by 0.1 eV, and their lifetimes, which would smooth peaks and dips, are left out.", "A reflectance is a flat surface's at normal incidence, and the colour is that of its mirror reflection in daylight. They and ε are means over polarisations. The film is free-standing and has that mean ε, and the sunlight is AM1.5G. The sphere is far smaller than the wavelength, and a value for a range is a mean over photon energy. The dip is the lowest clear local minimum from 390 to 750 nm, and its place is only rough.", "The lowest plasmon is taken as the first energy at which ε₁ rises through zero with an ε₂ under 2, or under 5 if that zero is sharp. The strongest peak of energy loss can lie far higher. Over 8 eV ε₁ often grazes zero, so the plasmon can be many eV wide, and another zero could have counted. Its energy hasn't been tested against measurement."], "values": {"unscreened_plasma_energy_of_free_electrons_eV": 3.13, "least_unscreened_plasma_energy_over_polarisations_eV": 2.65, "polarisation_of_plasmon_and_onset": "in the direction in which the crystal conducts best", "lowest_plasmon_eV": 15.21, "interband_onset_eV": null, "reflectance_percent": {"450 nm": 39, "550 nm": 44, "633 nm": 49, "650 nm": 49}, "permittivity_at_633_nm": {"ε1": 0.9, "ε2": 16}, "dip_in_reflectance": {"wavelength_nm": 410, "reflectance_percent": 38}, "interband_ε2": {"0.5 eV": 52, "0.75 eV": 40, "1 eV": 30, "1.25 eV": 22, "1.5 eV": 18, "2 eV": 16, "3 eV": 10, "5 eV": 9.8}, "colour_CIELAB": {"L*": 73, "a*": 2, "b*": 6, "C*": 7}, "sunlight_absorbed_by_an_opaque_piece_percent": 49, "daylight_through_a_10_nm_film_percent": 33, "width_of_hyperbolic_range_eV": 0.0, "absorption_of_a_small_sphere_in_water_um2_per_um3": {"400 to 700 nm": 17, "700 to 1350 nm": 6.9}, "mean_interband_ε2_from_800_to_2500_nm": 32}, "structure": {"cell": {"a": 10.823, "b": 4.286, "c": 8.257, "beta": 103.12}, "sites": [["Y", "2a", 0, 0, 0], ["Y", "4i", 0.3344, 0, 0.3368], ["Pt", "4i", 0.3929, 0, 0.7204], ["Ge", "4i", 0.0546, 0, 0.3847], ["Ge", "4i", 0.2745, 0, 0.9355]], "relaxed_in": "r²SCAN", "starting_structure": "a calculated one from the Alexandria database"}, "ground_state": {"method": "r²SCAN", "program": "dft", "energy_above_hull_meV_per_atom": 3, "magnetic_order": "none"}, "notes_on_the_results": {"notes": ["The free electrons' plasma energy is 3.13 eV (3.7 at 25° from a, 3.0 along b and 2.6 at 38° from c). The plasmon is given for light polarised in the direction in which the crystal conducts best. That polarisation's ε₁ first rises through zero at 0.92 eV, but with an ε₂ of 21 that is too damped to count as a plasmon. The lowest zero that is sharp, or has little loss, is the plasmon at 15.21 eV.", "For light polarised in the direction in which the crystal conducts best, the ε₂ of the transitions between bands is already over 1 at 0.3 eV, the lowest energy that is looked at, so no onset is given. A clear window, in which it stays under 1 just above the plasmon, is looked for only where the plasmon lies under 5 eV.", "At 633 nm, by axis, ε is −5.3 + 15i along b, 2.6 + 18i nearly perpendicular to the ab plane and 5.4 + 17i at 3° from a. Depending on the polarisation, the reflectance runs from 36 to 57%, a contrast of 21 points.", "The absorption of a small sphere of it in water has no strong, clear peak between 0.5 and 5 eV, but rises to 48 μm² per μm³ by 5 eV. The sphere's plasmon needs ε₁ near −3.5 and a small ε₂.", "From 4.42 eV to 6.55 eV, ε₁ is negative for one polarisation and positive for another, and that is the widest of several such stretches. But to count as hyperbolic it has to be larger in size than ε₂ in both, and no such range is 0.05 eV wide. Within that stretch it comes nearest at 5.44 eV, where ε is −3.0 + 9.0i along b and 2.3 + 6.9i at 46° from a."]}, "run_times": {"this_property": ["r²SCAN single point with independent-particle optics (9 atoms, 384 k-points, 143 bands, k·p interpolation between the k-points): 57 s on 16 vCPUs (AMD EPYC)."]}}